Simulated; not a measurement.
{"formula": "MgZnRhO4", "space_group": "Imma", "property": "phonon spectrum", "method": {"name": "harmonic phonons by finite displacements in r²SCAN", "program": "Our DFT code for the forces and phonopy 4.13 for the interpolation, with our own scripts for the force constants and sums", "known_error": "In our tests of r²SCAN, 11 of 136 crystals with a measured structure had an imaginary mode, and in 7 crystals whose lowest mode was at 20i to 73i cm⁻¹, VASP's lay within 9 cm⁻¹ of it."}, "notes": ["The force constants are from frozen waves at 5 distinct wavevectors, on a superlattice that is at least 11 Å across.", "The electrons are smeared by 0.15 eV, which weakens any anomaly that comes from the Fermi surface.", "The zone's boundary is listed only where a wave doubles the cell.", "The k-points can move a metal's low modes far: in our tests a denser mesh raised one by half in one metal, and made a large imaginary one real in another.", "The spectrum is that of this magnetic state, and weak moments that the real metal lacks could hide an instability.", "The dispersion's lines are in the reciprocal axes of the conventional cell, and run from Γ up to the wave that doubles the primitive cell. A point with * is interpolated, which is least sure for the lowest branches, and can make a real mode imaginary.", "A negative frequency is an imaginary one.", "Wavevectors q are in the reciprocal axes of the conventional cell.", "The remaining notes are on the crystal's structure and ground state.", "Without a U, r²SCAN can turn an insulating oxide or halide with moments into a metal.", "r²SCAN can give a metal moments that are too large, or that the real one lacks, and can choose the wrong order."], "caution": "Some of these results are doubtful; see the notes after them.", "structure": {"cell": {"a": 5.886, "b": 6.082, "c": 8.403}, "sites": [["Mg", "4c", 0.25, 0.25, 0.25], ["Zn", "4e", 0, 0.25, 0.6413], ["Rh", "4a", 0, 0, 0], ["O", "8h", 0, 0.0172, 0.2339], ["O", "8i", 0.2278, 0.25, 0.0025]], "relaxed_in": "r²SCAN", "starting_structure": "a calculated one from the Alexandria database"}, "values": {"has_imaginary_modes": true, "most_imaginary_frequency_cm-1": -312, "most_imaginary_at": "q = (0, 0, 1)", "highest_frequency_cm-1": 681, "optical_frequencies_at_gamma_cm-1": [152, 162, 164, 165, 167, 181, 183, 199, 200, 262, 301, 301, 327, 329, 347, 356, 370, 388, 418, 425, 432, 434, 449, 454, 476, 485, 488, 514, 518, 522, 526, 538, 570, 574, 583, 591, 619, 651, 657], "frequencies_at_zone_boundary_cm-1": {"q = (0, 0, 1)": [-312, 98, 129, 129, 130, 150, 162, 170, 173, 202, 210, 227, 227, 267, 281, 298, 302, 325, 333, 338, 410, 411, 428, 439, 443, 445, 457, 459, 459, 471, 485, 504, 516, 525, 569, 573, 580, 598, 598, 602, 633, 654], "q = (1/2, 0, 1/2)": [81, 85, 90, 129, 146, 164, 169, 173, 176, 188, 192, 231, 261, 275, 299, 317, 325, 328, 346, 376, 398, 402, 408, 431, 441, 445, 451, 457, 463, 494, 510, 512, 525, 537, 541, 553, 562, 583, 606, 606, 634, 681], "q = (0, 1/2, 1/2)": [105, 109, 112, 116, 159, 160, 168, 176, 183, 190, 221, 236, 254, 269, 292, 297, 314, 340, 364, 375, 399, 401, 413, 436, 440, 444, 451, 463, 467, 474, 508, 518, 519, 539, 552, 573, 575, 586, 596, 617, 635, 667], "q = (1/2, 1/2, 0)": [118, 118, 140, 140, 152, 152, 173, 173, 200, 200, 245, 245, 265, 265, 277, 277, 344, 344, 358, 358, 378, 378, 430, 430, 432, 432, 458, 458, 476, 476, 515, 515, 543, 543, 552, 552, 579, 579, 614, 614, 637, 637]}, "dispersion_cm-1": {"(ζ, 0, 0)": {"ζ = 0": [0, 0, 0, 152, 162, 164, 165, 167, 181, 183, 199, 200, 262, 301, 301, 327, 329, 347, 356, 370, 388, 418, 425, 432, 434, 449, 454, 476, 485, 488, 514, 518, 522, 526, 538, 570, 574, 583, 591, 619, 651, 657], "ζ = 1/2*": [-111, 93, 132, 142, 145, 155, 158, 180, 184, 188, 199, 212, 256, 274, 305, 315, 317, 339, 346, 374, 395, 397, 413, 426, 431, 442, 459, 459, 472, 478, 510, 517, 524, 528, 543, 552, 580, 588, 599, 599, 649, 659], "ζ = 1": [-312, 98, 129, 129, 130, 150, 162, 170, 173, 202, 210, 227, 227, 267, 281, 298, 302, 325, 333, 338, 410, 411, 428, 439, 443, 445, 457, 459, 459, 471, 485, 504, 516, 525, 569, 573, 580, 598, 598, 602, 633, 654]}, "(0, ζ, 0)": {"ζ = 0": [0, 0, 0, 152, 162, 164, 165, 167, 181, 183, 199, 200, 262, 301, 301, 327, 329, 347, 356, 370, 388, 418, 425, 432, 434, 449, 454, 476, 485, 488, 514, 518, 522, 526, 538, 570, 574, 583, 591, 619, 651, 657], "ζ = 1/2*": [66, 99, 124, 143, 157, 160, 172, 177, 180, 187, 195, 242, 243, 247, 302, 319, 321, 324, 325, 375, 389, 400, 427, 434, 439, 454, 458, 463, 468, 473, 511, 515, 531, 538, 543, 568, 584, 584, 608, 614, 623, 660], "ζ = 1": [-312, 98, 129, 129, 130, 150, 162, 170, 173, 202, 210, 227, 227, 267, 281, 298, 302, 325, 333, 338, 410, 411, 428, 439, 443, 445, 457, 459, 459, 471, 485, 504, 516, 525, 569, 573, 580, 598, 598, 602, 633, 654]}, "(0, 0, ζ)": {"ζ = 0": [0, 0, 0, 152, 162, 164, 165, 167, 181, 183, 199, 200, 262, 301, 301, 327, 329, 347, 356, 370, 388, 418, 425, 432, 434, 449, 454, 476, 485, 488, 514, 518, 522, 526, 538, 570, 574, 583, 591, 619, 651, 657], "ζ = 1/2*": [48, 67, 75, 123, 145, 155, 159, 164, 178, 184, 187, 206, 215, 292, 305, 312, 327, 337, 344, 350, 391, 398, 434, 435, 440, 444, 463, 464, 472, 478, 504, 512, 517, 528, 550, 574, 578, 585, 597, 617, 638, 667], "ζ = 1": [-312, 98, 129, 129, 130, 150, 162, 170, 173, 202, 210, 227, 227, 267, 281, 298, 302, 325, 333, 338, 410, 411, 428, 439, 443, 445, 457, 459, 459, 471, 485, 504, 516, 525, 569, 573, 580, 598, 598, 602, 633, 654]}}, "density_of_states": {"bin_width_cm-1": 40, "percent_of_modes": [0, 1, 3, 8, 11, 5, 3, 7, 7, 5, 9, 11, 5, 8, 7, 6, 3, 0], "percent_imaginary": 0.6}, "mean_frequency_cm-1": null, "zero_point_energy_meV_per_atom": null, "vibrational_entropy_J_per_K_mol_atoms": null, "isochoric_heat_capacity_J_per_K_mol_atoms": null}, "ground_state": {"method": "r²SCAN", "program": "our DFT code", "energy_above_hull_meV_per_atom": 15, "magnetic_order": "antiferromagnetic", "kind_of_order_is_decided_in_this_method": false}, "notes_on_the_results": {"notes": ["The imaginary modes weren't calculated again with more k-points, although too few can make one where the bands are steep.", "There are imaginary modes at 1 of the 5 wavevectors that were calculated. The lowest calculated mode is 312i cm⁻¹ at the zone-boundary point q = (0, 0, 1). It has 100% of its kinetic energy on O, and moves the atoms mostly along b. O moves furthest. So in r²SCAN the crystal would distort at 0 K, but that functional can invent such a mode in a magnetic metal. In our test it gave a stable ferromagnet (hcp Co) a mode of about 250i cm⁻¹ in two codes, where PBEsol has a real one at 266 cm⁻¹.", "The sums over the modes don't count as values, since they need every mode to be real. With every imaginary mode, which is 0.6% of all, taken as a real one of the same size, the sums over the zone give a mean frequency of 373 cm⁻¹, a zero-point energy of 69.3 meV per atom, and at 298 K an entropy of 17.2 and a heat capacity of 18.8 J/(K·mol of atoms).", "It's calculated as a metal, without LO–TO splitting, so if the real crystal has a gap, the top of each band of modes may be too low.", "The forces are those of its calculated antiferromagnetic order at 0 K.", "The remaining notes are on the crystal's structure and ground state.", "The magnetic order is undecided, since the lowest states are too close to rank with confidence.", "The ground state leaves out spin–orbit coupling, which is strong on Rh, and can change or remove the moments, and with them the order and any gap."]}, "run_times": {"this_property": ["Our DFT code, r²SCAN single point, 65 runs (spin-polarised): from 24 s (14 atoms, 360 k-points) to 3.0 min (28 atoms, 180 k-points) on 16 vCPUs, summing to 93 min.", "phonopy, phonon spectrum and thermal properties from given force constants (14 atoms): 3 s on 4 vCPUs (AMD EPYC).", "phonopy, phonon density of states from given force constants (14 atoms): 3 s on 4 vCPUs (AMD EPYC).", "phonopy, phonon dispersion from given force constants (14 atoms): 2 s on 4 vCPUs (AMD EPYC).", "Together these used 25 vCPU-hours."]}}